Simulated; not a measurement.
{"material": "LaIr₂ on AlGaN₂(10-10)", "family": "contacts to nitride semiconductors", "design": {"semiconductor": "AlGaN2", "face": "(10-10)", "contact": "LaIr2"}, "name": "LaIr₂ on AlGaN₂(10-10)", "semiconductor": "AlGaN2", "semiconductor_face": "(10-10)", "contact": "LaIr2", "contact_structure": "relaxed from COD 2310884", "contact_space_group": "Fd-3m", "spin": "none, so any magnetic order is left out", "terminating_element": null, "segregated_element": null, "method": "Periodic cells of alternating semiconductor and contact, each with two interfaces and its own orientation of the contact, which takes the strain. The learned potential PET-MAD chose each cell's endings and arrangement. Our DFT code then relaxed all but the semiconductor's middle in r²SCAN (PAW, 480 eV). A barrier joins r²SCAN's Fermi level to the bulk's HSE06 band edges through the electrostatic potential in that middle, with spin–orbit coupling in the valence edge. It is the named face's, and the interface energy is the mean of that face's and the opposite one's. The interface energy is against the bulk semiconductor and the strained contact, whose strain energy is the learned potential's, at the chemical potentials given, which are in the middle of any range that is left free, and against the pure element for any added atoms. That with no reservoir has each cell at the potentials that favour it least, of those that the two crystals allow with the difference between the two mixed elements held as given. A relaxation has settled once its forces are under 0.12 eV/Å and the next step promises under 0.03 eV, or once they are under 0.35 eV/Å and two steps have gained under 0.03 eV.", "check_against_measurements": {"summary": "This method failed its comparison with measurements on such contacts. Against published electron barriers of 13 contacts on GaN and AlN, it was 1.16 eV off (root mean square), though studies of n-type and p-type layers differ by more than that among themselves. Within one study, the difference between two contacts was 1.00 eV off, which is worse than the 0.42 eV of predicting none. AlGaN₂, BN, most compounds and interface energies are unchecked. That comparison came before the search was made to favour stoichiometric faces, and a rerun of most of its cases was still worse than predicting none. The calculated gaps of GaN and AlN are 3.15 and 5.61 eV, against a measured 3.43 (Liu et al., MRS Proceedings) and 6.02 (Physical Review B 82, 075208, 2010). So these values are this method's, and aren't known to be a real contact's.", "properties": {}}, "notes": ["with one cell, the barrier is that of the arrangement found, and another search could give a different one", "this face is nonpolar, but the ordered crystal's two sides differ, so the barrier is one side's, and is rough, as the potential's slope in the semiconductor's middle is followed in a straight line to the face", "every interface is clean and at 0 K; the search lets the outer 3 to 4 Å of each crystal mix, which for a reactive metal can take up most or all of the contact, as that may be only 11 Å thick", "the search is short and can miss the lowest arrangement, and the barriers have no image lowering or band bending", "the k-mesh is shifted to leave out the zone's centre, so states at a band's very edge aren't sampled; a negative barrier means that the Fermi level lies in the band, and its size is rough", "VASP supplied the band edges' small steps from the k-mesh to the true extrema, and the spin–orbit shift", "the two mixed elements' chemical potentials differ as the energies of formation of AlN and GaN do, or as nearly as the contact allows", "in choosing the cells, any more or less N than a stoichiometric face has was priced at whichever end of the semiconductor's range of chemical potentials favours it least", "AlGaN₂ is an ordered crystal, which stands for the alloy with equal parts"], "electron_barrier_eV": 2.55, "hole_barrier_eV": 1.63, "hse06_band_gap_eV": 4.18, "interface_energy_J_per_m2": 1.14, "interface_energy_with_no_reservoir_J_per_m2": 1.84, "values_are": "means over the cells", "cells_without_a_result": 0, "barrier_standard_error_eV": 0.27, "barrier_standard_error_is": "from the 0.27 eV by which such a contact's cells usually scatter", "chemical_potentials_against_the_elements_eV": {"Al": -2.6, "Ga": -0.65, "N": -0.65, "La": -1.18, "Ir": -0.59}, "cells": [{"contact_face": "(111)", "contact_strains_percent": [0.0, -6.4], "area_angstrom2": 48.1, "formula": "Al24Ga26Ir26La16N51", "electron_barrier_eV": 2.55, "hole_barrier_eV": 1.63, "interface_energy_J_per_m2": 1.14, "rough_electron_barrier_at_the_opposite_face_eV": 2.08, "k_mesh": [6, 4, 1], "largest_force_eV_per_angstrom": 0.176, "relaxation_settled": true, "thickest_mixed_layer_angstrom": 0.5, "contact_atoms": 42, "contact_atoms_over_3.6_angstrom_from_the_semiconductors": 30, "structure_from_the_learned_potential": {"lattice_angstrom": [[0.0, 5.098, 0.0], [-9.436, 0.0, 0.0], [-1.109, -0.064, 40.448]], "species": ["Ir", "Ir", "Ir", "Ir", "Ir", "Ir", "La", "La", "Ir", "Ir", "La", "Ga", "La", "N", "Ga", "N", "Ga", "N", "Al", "N", "Al", "N", "N", "Al", "N", "Ga", "N", "N", "Ga", "Ga", "Al", "N", "Al", "N", "Al", "N", "Ga", "N", "Ga", "N", "Ga", "N", "Al", "N", "Al", "N", "Al", "N", "Ga", "N", "Ga", "N", "Ga", "N", "Al", "N", "Al", "N", "Al", "N", "Ga", "N", "Ga", "N", "Ga", "N", "Al", "N", "Al", "N", "Al", "N", "Ga", "N", "Ga", "N", "Ga", "N", "Al", "N", "Al", "N", "Al", "N", "Ga", "N", "Ga", "N", "Ga", "N", "Al", "Al", "N", "N", "Al", "N", "N", "Ga", "N", "Ga", "N", "Ga", "Al", "N", "Al", "N", "Al", "N", "N", "Ga", "N", "Ga", "N", "La", "La", "Ir", "Ir", "La", "La", "Ir", "Ir", "Ir", "Ir", "Ir", "Ir", "La", "La", "Ir", "Ir", "La", "La", "Ir", "Ir", "Ir", "Ir", "Ir", "Ir", "La", "La", "Ir", "Ir", "La", "La"], "cartesian_positions_angstrom": [[-1.604, 1.585, -15.236], [-6.299, 4.091, -15.224], [-1.601, 4.11, -15.199], [-8.649, 0.262, -15.106], [-6.298, 1.532, -15.089], [-3.912, 2.838, -15.035], [-8.705, 2.794, -13.499], [-3.7, 0.263, -13.111], [-0.947, 0.323, -12.971], [-5.454, 2.855, -12.918], [-6.533, 0.202, -11.973], [-9.264, 4.7, -10.98], [-2.124, 2.623, -10.92], [-1.623, 0.195, -10.667], [-5.109, 2.543, -10.51], [-4.662, 0.697, -10.49], [-7.986, 2.605, -10.355], [-7.963, 0.726, -10.184], [-4.697, 5.152, -8.731], [-4.722, 3.242, -8.739], [-1.584, 5.059, -8.672], [-1.585, 3.165, -8.673], [-7.849, 3.258, -8.555], [-7.846, 5.148, -8.468], [-3.137, 0.576, -7.766], [-3.157, 2.534, -7.743], [-0.047, 0.574, -7.689], [-6.238, 0.609, -7.691], [-0.039, 2.534, -7.707], [-6.26, 2.561, -7.695], [-6.274, 0.017, -5.881], [-6.283, 3.223, -5.899], [-3.145, 0.011, -5.919], [-3.154, 3.207, -5.935], [-9.45, 0.002, -5.877], [-9.438, 3.208, -5.903], [-7.864, 2.55, -4.994], [-7.864, 0.584, -4.994], [-4.718, 2.55, -4.994], [-4.718, 0.584, -4.994], [-1.573, 2.55, -4.994], [-1.573, 0.584, -4.994], [-4.718, 0.012, -3.178], [-4.718, 3.217, -3.178], [-1.573, 0.012, -3.178], [-1.573, 3.217, -3.178], [-7.864, 0.012, -3.178], [-7.864, 3.217, -3.178], [-6.291, 2.55, -2.27], [-6.291, 0.584, -2.27], [-3.145, 2.55, -2.27], [-3.145, 0.584, -2.27], [-9.436, 2.55, -2.27], [-9.436, 0.584, -2.27], [-3.145, 0.012, -0.454], [-3.145, 3.217, -0.454], [-9.436, 0.012, -0.454], [-9.436, 3.217, -0.454], [-6.291, 0.012, -0.454], [-6.291, 3.217, -0.454], [-4.718, 2.55, 0.454], [-4.718, 0.584, 0.454], [-1.573, 2.55, 0.454], [-1.573, 0.584, 0.454], [-7.864, 2.55, 0.454], [-7.864, 0.584, 0.454], [-1.573, 0.012, 2.27], [-1.573, 3.217, 2.27], [-7.864, 0.012, 2.27], [-7.864, 3.217, 2.27], [-4.718, 0.012, 2.27], [-4.718, 3.217, 2.27], [-3.145, 2.55, 3.178], [-3.145, 0.584, 3.178], [-9.436, 2.55, 3.178], [-9.436, 0.584, 3.178], [-6.291, 2.55, 3.178], [-6.291, 0.584, 3.178], [-9.436, 0.012, 4.994], [-9.436, 3.217, 4.994], [-6.291, 0.012, 4.994], [-6.291, 3.217, 4.994], [-3.145, 0.012, 4.994], [-3.145, 3.217, 4.994], [-1.57, 2.557, 5.926], [-1.569, 0.586, 5.915], [-7.87, 2.55, 5.888], [-7.875, 0.591, 5.885], [-4.712, 2.552, 5.896], [-4.713, 0.589, 5.893], [-7.895, 5.114, 7.688], [-4.701, 5.118, 7.708], [-7.891, 3.223, 7.693], [-4.695, 3.222, 7.707], [-1.561, 5.112, 7.735], [-1.56, 3.214, 7.766], [-6.318, 0.612, 8.523], [-6.301, 2.567, 8.553], [-3.118, 0.59, 8.636], [-3.144, 2.553, 8.668], [-0.007, 0.593, 8.677], [-9.415, 2.56, 8.688], [-6.358, 5.142, 10.3], [-6.311, 3.27, 10.335], [-3.159, 5.113, 10.455], [-3.222, 3.228, 10.492], [-9.382, 5.112, 10.493], [-9.287, 3.226, 10.504], [-4.777, 0.656, 11.106], [-4.834, 2.564, 11.288], [-7.823, 0.596, 11.379], [-7.706, 2.577, 11.481], [-1.582, 0.331, 11.574], [-1.497, 2.804, 12.034], [-5.31, 0.153, 13.285], [-2.104, 0.214, 13.687], [-6.684, 2.782, 13.817], [-8.546, 0.273, 13.838], [-3.6, 2.709, 14.574], [-1.217, 4.017, 15.849], [-8.378, 2.772, 15.811], [-3.638, 0.182, 16.076], [-6.011, 1.456, 16.101], [-1.25, 1.464, 16.063], [-6.026, 4.001, 16.202], [-3.602, 2.748, 17.861], [-8.382, 0.196, 17.582], [-0.468, 2.755, 18.319], [-5.162, 0.208, 18.39], [-1.974, 0.197, 18.946], [-6.77, 2.75, 18.945], [-9.06, 1.492, 20.607], [-4.362, 4.042, 20.668], [-9.055, 4.044, 20.674], [-4.348, 1.488, 20.688], [-1.984, 2.763, 20.664], [-6.709, 0.215, 20.668], [-1.975, 0.216, 22.381], [-6.67, 2.762, 22.398], [-8.246, 0.213, 22.975], [-3.528, 2.777, 22.95], [-0.338, 2.752, 23.54], [-5.082, 0.224, 23.671]]}, "structure_relaxed_in_r2scan": {"lattice_angstrom": [[0.0, 5.098, 0.0], [-9.436, 0.0, 0.0], [-1.431, -0.089, 40.781]], "species": ["Ir", "Ir", "Ir", "Ir", "Ir", "Ir", "La", "La", "Ir", "Ir", "La", "Ga", "La", "N", "Ga", "N", "Ga", "N", "Al", "N", "Al", "N", "N", "Al", "N", "Ga", "N", "N", "Ga", "Ga", "Al", "N", "Al", "N", "Al", "N", "Ga", "N", "Ga", "N", "Ga", "N", "Al", "N", "Al", "N", "Al", "N", "Ga", "N", "Ga", "N", "Ga", "N", "Al", "N", "Al", "N", "Al", "N", "Ga", "N", "Ga", "N", "Ga", "N", "Al", "N", "Al", "N", "Al", "N", "Ga", "N", "Ga", "N", "Ga", "N", "Al", "N", "Al", "N", "Al", "N", "Ga", "N", "Ga", "N", "Ga", "N", "Al", "Al", "N", "N", "Al", "N", "N", "Ga", "N", "Ga", "N", "Ga", "Al", "N", "Al", "N", "Al", "N", "N", "Ga", "N", "Ga", "N", "La", "La", "Ir", "Ir", "La", "La", "Ir", "Ir", "Ir", "Ir", "Ir", "Ir", "La", "La", "Ir", "Ir", "La", "La", "Ir", "Ir", "Ir", "Ir", "Ir", "Ir", "La", "La", "Ir", "Ir", "La", "La"], "cartesian_positions_angstrom": [[-1.258, 1.61, -15.646], [-5.92, 4.146, -15.364], [-1.259, 4.162, -15.62], [-8.271, 0.331, -15.628], [-5.917, 1.6, -15.332], [-3.5, 2.883, -15.216], [-8.456, 2.888, -13.716], [-3.16, 0.26, -13.068], [-0.34, 0.371, -13.533], [-5.03, 2.89, -13.135], [-6.377, 0.237, -12.046], [-9.386, 5.081, -11.208], [-1.948, 2.577, -10.741], [-1.648, 0.24, -10.427], [-5.028, 2.596, -10.632], [-4.683, 0.719, -10.52], [-7.981, 2.676, -10.443], [-7.909, 0.756, -10.27], [-4.696, 5.162, -8.752], [-4.703, 3.247, -8.785], [-1.586, 5.049, -8.579], [-1.581, 3.158, -8.559], [-7.864, 3.269, -8.603], [-7.849, 5.162, -8.551], [-3.167, 0.576, -7.72], [-3.187, 2.528, -7.716], [-0.012, 0.577, -7.676], [-6.245, 0.618, -7.72], [0.002, 2.528, -7.693], [-6.262, 2.574, -7.758], [-6.276, 0.021, -5.912], [-6.282, 3.219, -5.928], [-3.156, 0.01, -5.906], [-3.158, 3.21, -5.913], [-9.438, 0.004, -5.88], [-9.432, 3.211, -5.888], [-7.864, 2.55, -4.994], [-7.864, 0.584, -4.994], [-4.718, 2.55, -4.994], [-4.718, 0.584, -4.994], [-1.573, 2.55, -4.994], [-1.573, 0.584, -4.994], [-4.718, 0.012, -3.178], [-4.718, 3.217, -3.178], [-1.573, 0.012, -3.178], [-1.573, 3.217, -3.178], [-7.864, 0.012, -3.178], [-7.864, 3.217, -3.178], [-6.291, 2.55, -2.27], [-6.291, 0.584, -2.27], [-3.145, 2.55, -2.27], [-3.145, 0.584, -2.27], [-9.436, 2.55, -2.27], [-9.436, 0.584, -2.27], [-3.145, 0.012, -0.454], [-3.145, 3.217, -0.454], [-9.436, 0.012, -0.454], [-9.436, 3.217, -0.454], [-6.291, 0.012, -0.454], [-6.291, 3.217, -0.454], [-4.718, 2.55, 0.454], [-4.718, 0.584, 0.454], [-1.573, 2.55, 0.454], [-1.573, 0.584, 0.454], [-7.864, 2.55, 0.454], [-7.864, 0.584, 0.454], [-1.573, 0.012, 2.27], [-1.573, 3.217, 2.27], [-7.864, 0.012, 2.27], [-7.864, 3.217, 2.27], [-4.718, 0.012, 2.27], [-4.718, 3.217, 2.27], [-3.145, 2.55, 3.178], [-3.145, 0.584, 3.178], [-9.436, 2.55, 3.178], [-9.436, 0.584, 3.178], [-6.291, 2.55, 3.178], [-6.291, 0.584, 3.178], [-9.436, 0.012, 4.994], [-9.436, 3.217, 4.994], [-6.291, 0.012, 4.994], [-6.291, 3.217, 4.994], [-3.145, 0.012, 4.994], [-3.145, 3.217, 4.994], [-1.57, 2.556, 5.926], [-1.569, 0.588, 5.909], [-7.868, 2.55, 5.892], [-7.872, 0.591, 5.887], [-4.714, 2.551, 5.896], [-4.714, 0.591, 5.892], [-7.885, 5.111, 7.697], [-4.71, 5.114, 7.71], [-7.882, 3.221, 7.692], [-4.701, 3.22, 7.7], [-1.567, 5.113, 7.73], [-1.561, 3.217, 7.761], [-6.313, 0.606, 8.548], [-6.295, 2.56, 8.57], [-3.124, 0.591, 8.626], [-3.153, 2.551, 8.66], [-0.008, 0.594, 8.663], [-9.411, 2.558, 8.674], [-6.345, 5.137, 10.343], [-6.3, 3.262, 10.342], [-3.166, 5.114, 10.442], [-3.227, 3.231, 10.464], [-9.387, 5.121, 10.477], [-9.272, 3.234, 10.485], [-4.763, 0.655, 11.142], [-4.826, 2.595, 11.366], [-7.844, 0.608, 11.377], [-7.683, 2.582, 11.491], [-1.583, 0.338, 11.558], [-1.495, 2.807, 11.967], [-5.109, 0.226, 13.374], [-1.987, 0.254, 13.708], [-6.619, 2.824, 13.845], [-8.46, 0.286, 13.792], [-3.453, 2.79, 14.657], [-1.134, 4.073, 16.024], [-8.299, 2.804, 15.802], [-3.523, 0.24, 16.176], [-5.92, 1.526, 16.153], [-1.133, 1.507, 16.014], [-5.922, 4.052, 16.184], [-3.501, 2.788, 17.924], [-8.277, 0.25, 17.586], [-0.384, 2.796, 18.356], [-5.061, 0.245, 18.404], [-1.879, 0.244, 18.969], [-6.702, 2.795, 18.969], [-8.966, 1.519, 20.69], [-4.29, 4.08, 20.688], [-8.963, 4.066, 20.687], [-4.295, 1.516, 20.705], [-1.908, 2.798, 20.671], [-6.62, 0.248, 20.681], [-1.908, 0.252, 22.348], [-6.572, 2.789, 22.451], [-8.147, 0.233, 22.992], [-3.459, 2.809, 22.918], [-0.272, 2.79, 23.562], [-5.05, 0.24, 23.803]]}}], "notes_on_the_results": {"notes": ["the search could add or remove atoms at the chemical potentials given, as if from a reservoir, and the interface energy includes what that gained; had the two crystals been their only source, with pure elements left over or the alloy's proportions shifted, the same cells would give 1.84 J/m², or less if those elements reacted in turn"]}, "run_times": ["structure search with the learned potential PET-MAD (143 atoms): 980 s on 16 vCPUs (AMD EPYC).", "r²SCAN relaxation in our DFT code (143 atoms): 648 s on 16 vCPUs (AMD EPYC).", "r²SCAN single point in our DFT code (143 atoms): 1,405 s on 16 vCPUs (AMD EPYC)."]}